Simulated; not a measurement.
{"formula": "MgNi5Ga2", "space_group": "I4/mmm", "property": "relaxed structure and formation energy", "method": {"name": "r²SCAN", "program": "dft", "known_error": "On alloys and other crystals with few anions or none in our tests, it missed measured formation enthalpies by 0.05 eV per atom and volumes by 1.5% on average. Its competing phases and elements may have used any of our builds. Put on one zero, their energies agreed within 0.13 meV per atom in nine of ten, but about one magnetic run in fifty ended in another state."}, "notes": ["A learned potential took the relaxation's first steps, and DFT finished it. No distortion of lower symmetry was looked for, except any that an order of spins or orbitals brings, so the crystal may be unstable against one.", "The hull is built from a list of measured and predicted phases of these elements, in the same method. Most of those were relaxed by a learned potential and then loosely by DFT, which in a few left the potential's cell as it was.", "In our tests the cohesive energies of 22 transition metals missed by 0.4 eV per atom on average, and a compound carries its elements' errors in proportion.", "The states at the Fermi level are averaged over about 0.1 eV.", "A label such as Ni1 counts that element's sites, in the structure's order.", "The formation energy is relative to hcp Mg, ferromagnetic fcc Ni and α-Ga.", "Our list of phases has no other structure of this formula, so none was compared."], "values": {"formation_energy_eV_per_atom": -0.226, "energy_above_hull_meV_per_atom": 92, "cohesive_energy_eV_per_atom": 4.06, "band_gap_eV": 0.0, "states_at_fermi_level_per_eV_per_atom": 0.53, "unenhanced_sommerfeld_coefficient_mJ_per_K2_per_mol_of_atoms": 1.25, "density_g_per_cm3": 8.04, "volume_Å3_per_atom": 11.8, "magnetic_order": "none", "dimensions_of_bonding": 3, "is_polar": false, "nearest_neighbours_Å": {"Ni–Ga": 2.41, "Mg–Ni": 2.51, "Ni–Ni": 2.51}, "neighbours": {"Mg": "12 Ni (8 at 2.51 and 4 at 2.93 Å) and 2 Ga at 2.83 Å", "Ni1": "8 Ni at 2.51 Å, 2 Ga at 2.66 Å and 4 Mg at 2.93 Å", "Ni2": "4 Ga (2 at 2.41 and 2 at 2.51 Å), 2 Mg at 2.51 Å and 4 Ni (2 at 2.51, 1 at 2.65 and 1 at 2.84 Å)", "Ga": "9 Ni (4 at 2.41, 4 at 2.51 and 1 at 2.66 Å) and 1 Mg at 2.83 Å"}, "shortest_distances_of_other_pairs_Å": {"Ga–Ga": 2.94}, "lowest_mixture_of_other_formulas": [{"formula": "Mg6Ni16Ga7", "space_group": "Fm-3m", "share_of_atoms": 0.604, "formation_energy_eV_per_atom": -0.339, "structure_is_by_analogy": true}, {"formula": "Ni3Ga", "space_group": "Pm-3m", "share_of_atoms": 0.333, "formation_energy_eV_per_atom": -0.278, "structure_is_from": "the Materials Project"}, {"formula": "Ni2Ga", "space_group": "Pmma", "share_of_atoms": 0.062, "formation_energy_eV_per_atom": -0.333, "structure_is_by_analogy": true}], "energy_above_that_mixture_meV_per_atom": 92}, "structure": {"cell": {"a": 4.147, "c": 10.977}, "sites": [["Mg", "2a", 0, 0, 0], ["Ni", "2b", 0, 0, 0.5], ["Ni", "8g", 0, 0.5, 0.1295], ["Ga", "4e", 0, 0, 0.2578]], "relaxed_in": "r²SCAN", "before_relaxation": {"source": "a calculated one from the Alexandria database", "space_group": "I4/mmm", "cell": {"a": 4.211, "c": 11.072}, "sites": [["Mg", "2a", 0, 0, 0], ["Ni", "2b", 0, 0, 0.5], ["Ni", "8g", 0, 0.5, 0.1293], ["Ga", "4e", 0, 0, 0.2583]]}}, "notes_on_the_results": {"notes": ["No lower state came from starting with parallel or opposed spins."]}, "run_times": {"relaxation_and_ground_state": ["The learned potential PET-OMat, first guess at the structure, which DFT may not use (8 atoms): 11 s on 4 vCPUs (AMD EPYC).", "r²SCAN single point, 9 runs: from 7 s (8 atoms, 400 k-points, light settings) to 31 s (16 atoms, 196 k-points, spin-polarised, light settings) on 4 vCPUs (AMD EPYC), summing to 1.8 min.", "r²SCAN single point, 2 runs (16 atoms, spin-polarised, light settings): 15 s (200 k-points) and 28 s (288 k-points) on 16 vCPUs (AMD EPYC).", "r²SCAN relaxation (8 atoms, 400 k-points, 5 steps): 17 s on 4 vCPUs (AMD EPYC).", "r²SCAN single point with band energies (8 atoms, 512 k-points, bands at 187 k-points): 14 s on 4 vCPUs (AMD EPYC).", "Together these used 22 vCPU-minutes."]}}